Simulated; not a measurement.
{"formula": "Pd12Au6Sn", "space_group": "R-3", "property": "electric field gradients and quadrupole couplings", "method": {"name": "r²SCAN", "program": "our DFT code", "known_error": "These runs use's own PAW data, which differ from the ground state's."}, "notes": ["The gradients are for atoms at rest. Vzz is the tensor's principal value of largest size. A coupling is the size of eQVzz/h, for the isotope's tabulated quadrupole moment Q (Stone, IAEA, INDC(NDS)-0833, 2021). A site's number counts its element's sites in the structure's order.", "Spin–orbit coupling is left out, which can move the gradients at and beside Au and Sn. In our tests it moved some heavy elements' by next to nothing, and Bi's in Bi₂Se₃ by over half."], "caution": "Some of these results are doubtful; see the notes after them.", "values": {"sites": {"Pd1": {"Vzz_1e21_V_per_m2": 2.58, "asymmetry": 0.64, "isotope": "105Pd", "quadrupole_coupling_size_MHz": 41.2, "highest_NQR_line_MHz": 11.6}, "Pd2": {"Vzz_1e21_V_per_m2": 3.09, "asymmetry": 0.46, "isotope": "105Pd", "quadrupole_coupling_size_MHz": 49.3, "highest_NQR_line_MHz": 14.2}, "Au": {"Vzz_1e21_V_per_m2": -1.17, "asymmetry": 0.47, "Vzz_axis": "at 61° to its shortest bond (to Pd)", "isotope": "197Au", "quadrupole_coupling_size_MHz": 15.5, "highest_NQR_line_MHz": 8.03}, "Sn": {"Vzz_1e21_V_per_m2": -0.42, "asymmetry": 0.0}}}, "structure": {"cell": {"a": 12.295, "c": 6.931}, "sites": [["Pd", "18f", 0.0176, 0.1391, 0.6683], ["Pd", "18f", 0.072, 0.5617, 0.6663], ["Au", "18f", 0.0339, 0.2791, 0.3341], ["Sn", "3a", 0, 0, 0]], "relaxed_in": "r²SCAN", "starting_structure": "a calculated one from the Alexandria database"}, "ground_state": {"method": "r²SCAN", "program": "our DFT code", "energy_above_hull_meV_per_atom": 3, "magnetic_order": "none"}, "notes_on_the_results": {"notes": ["At Au, a coarser mesh of k-points changes the gradient by 5%.", "By Löwdin's projections in our DFT code, Au's d orbitals hold 9.73 electrons, and dxy + dx²−y² − (dxz + dyz)/2 − dz² is 0.00, with z along the axis of Vzz. These counts move charge from anions to cations, so they compare only between sites with like neighbours, and to about 0.03 electron. A positive imbalance makes Vzz more positive, but uneven p orbitals, which aren't counted, often outweigh it.", "The gradient at Pd1 and Pd2 is what is left of large parts that cancel. In our repeats of gradients over 0.3 × 10²¹ V/m² that passed our other checks, our DFT code's and VASP's sizes differed by over a quarter at 3 of 36 sites of Pd.", "The gradient at Au is less sure than the known error says. Those of linear gold(I) were 11 to 38% too small, and those of square-planar gold(III) up to 1.9 mm/s off, most of all where the measured one is near zero.", "At Pd1, Pd2 and Sn, a coarser mesh of k-points may change the gradient by up to a quarter, or by 0.04 × 10²¹ V/m² where it is small."]}, "run_times": {"this_property": ["Our DFT code, r²SCAN single point with electric field gradients (19 atoms, 9×9×9 k-mesh): 45 s on 16 vCPUs (Intel Xeon).", "Our DFT code, r²SCAN single point with electric field gradients on a coarser k-mesh as a check (19 atoms, 7×7×7 k-mesh): 3.6 min on 4 vCPUs (Intel Xeon).", "Our DFT code, r²SCAN single point (19 atoms, 7×7×7 k-mesh): 22 s on 16 vCPUs (AMD EPYC).", "Together these used 32 vCPU-minutes."]}}